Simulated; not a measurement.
{"material": "amorphous Si₂N₂O", "defect": "La in place of Si", "method": "These results are calculated by density functional theory, in the hybrid HSE06 unless a key names another functional. The film is modelled by 6 periodic cells, with no surface, which were chosen from 32 for a low energy, a wide gap and few dangling bonds. First the learned potential PET-MAD-S 1.6 quenched 1 from the melt at about 60 K/ps, with springs to keep hot anions from pairing; learned NEP potentials quenched 5 from the melt at about 4 K/ps and a chosen density, with springs against gas molecules, and the learned PET-MAD-S 1.6 annealed those. r²SCAN then aged each by keeping whichever of over 100 local disturbances lowered it, and r²SCAN+rVV10 relaxed it to zero stress. Plain r²SCAN then relaxed its atoms once more. Each site is a random Si atom of a cell. The film only relaxes about the defect, and isn't melted or annealed with it, so an impurity that was there during growth may be bonded otherwise. Our plane-wave PAW DFT code relaxed each charge at fixed volume and spin, first in r²SCAN (500 eV) from distorted starts and from the neighbouring charges' structures, and then in HSE06 (450 eV) from the best of those, at the k-point (¼, ¼, ¼), with Γ too for the band edges. Spin–orbit coupling and zero-point motion are left out. Charged cells have Kumagai and Oba's correction, and vertical levels that of Gake et al., both in our own code, with the film's dielectric constants from perturbation theory in r²SCAN, at Γ in one to three of its cells.", "known_error": "In our tests, mostly on vacancies, H and main-group guests in oxides and nitrides, a site's thermodynamic level in HSE06 moved by 0.05 eV in VASP at the same structures (root mean square), by 0.2 in a cell four times as large, and by 0.2 with 60% more starts, which moved a mean of six sites by 0.1. Most hardly moved, and a few by 1 eV or more. Those starts moved HSE06's vertical levels by 0.4 eV, and formation energies in both HSE06 and r²SCAN by 0.2, apart from two sites in Si₃N₄. Where we compared them, HSE06's gaps of such cells lay from about 1.5 eV under measured ones (SiO₂ and AlN) to about 1 over (Nb₂O₅), so whether a level near an edge is in a real film's gap isn't settled.", "check_against_measurements": "We found no measured level of an identified defect in an amorphous nitride. In HSE06, eleven vertical levels in amorphous oxides were 0.9 eV from measured absorption, photoemission and detrapping energies (root mean square), which misses our bar of 0.6, though an absorption also has the attraction that these leave out. The error in a change was 1.2 eV, against 2.1 for predicting none. HSE06's thermodynamic levels in two silicate glasses failed against redox potentials in melts: under 80% of pairs were in order, and changes were worse than predicting none. A melt compensates each charge and these cells don't, and the errors follow the defect's charge, by about 1 eV for each unit.", "definitions": "A level is the Fermi level at which two relaxed charges are equal in energy, whatever barrier lies between them. A vertical level keeps the atoms of its first charge, and has no attraction between electron and hole. Each method's edges are its own highest filled and lowest empty levels of the same cell with nothing added. They can be tail states, and they and the film's own traps can lie on the miscoordinated atoms that a fast quench leaves. U is the level at which a charge gains an electron less that at which it loses one. It is given only at sites where every carrier is on or beside the defect, and the spin on the La changes in both steps with no bond between anions made or broken, so its mean needn't be the difference of the mean levels. A carrier counts as spread if under about half of it lies in a sphere of 15 atoms' volume. So small a cell can't hold a shallow, hydrogen-like state. A state with no unpaired electron is spin-restricted. Each method has its own state of each charge, which is the lowest that it found, except that one with a spread carrier has to be 0.7 eV lower to count, and one with a carrier trapped elsewhere 0.5 eV. Charges that weren't tried can be lower, as the film itself can trap further carriers. A bond is any contact within 0.45 Å of the covalent radii's sum that no third atom bridges at over 80°. Formation energies have the Fermi level at the method's own valence edge, and exchange atoms with double hcp La and Si. They leave out what the glass itself gained, where undoing the defect shows a gain. If the La held all the change, its formal valence would be the charge plus 4. An atom's spin or share is that in its Voronoi cell.", "charges_tried": ["0", "−1"], "site": "2 of 6", "place_angstrom": [4.98, 9.83, 1.1], "bonds_of_the_Si_that_was_there_in_r2scan": "O at 1.65, N at 1.68, N at 1.76, N at 1.77 Å", "the_host_cells_atoms_by_number_of_bonds_in_r2scan": {"N": {"3": 44}, "O": {"2": 21, "3": 1}, "Si": {"4": 43, "5": 1}}, "structure_before_relaxing_made_from_the_r2scan_host": {"lattice_angstrom": [[11.263, -0.016, 0.034], [-0.017, 10.903, 0.056], [0.034, 0.056, 10.665]], "positions_angstrom": {"N1": [6.02, 0.72, 3.54], "N2": [8.65, 7.94, 7.77], "N3": [4.71, 7.51, 4.01], "N4": [7.74, 3.04, 8.18], "N5": [6.32, 3.41, 5.76], "N6": [2.37, 7.29, 5.45], "N7": [6.5, 10.7, 0.97], "N8": [9.62, 5.68, 1.91], "N9": [10.69, 3.6, 8.2], "N10": [6.73, 6.62, 5.93], "N11": [1.25, 10.53, 1.09], "N12": [2.36, 8.03, 0.31], "N13": [1.79, 3.39, 8.07], "N14": [4.74, 6.95, 9.86], "N15": [2.64, 7.97, 8.29], "N16": [6.69, 5.69, 8.48], "N17": [4.61, 8.49, 6.54], "N18": [7.08, 6.24, 0.83], "N19": [3.99, 10.61, 2.2], "N20": [11.16, 1.14, 9.6], "N21": [6.16, 3.87, 10.51], "N22": [10.05, 3.63, 3.53], "N23": [0.13, 8.1, 6.72], "N24": [7.45, 0.67, 6.04], "N25": [9.88, 1.01, 4.5], "N26": [3.45, 3.3, 0.99], "N27": [0.91, 2.76, 0.24], "N28": [10.05, 10.53, 7.37], "N29": [9.3, 9.41, 5.38], "N30": [0.41, 9.38, 9.29], "N31": [7.08, 8.58, 10.02], "N32": [9.05, 10.04, 9.87], "N33": [0.37, 3.45, 5.36], "N34": [3.88, 5.75, 7.33], "N35": [4.93, 4.99, 4.56], "N36": [2.87, 6.47, 2.73], "N37": [0.07, 6.18, 4.13], "N38": [4.34, 9.75, 10.13], "N39": [4.14, 2.52, 3.79], "N40": [4.3, 4.11, 8.98], "N41": [4.5, 10.82, 5.25], "N42": [9.05, 2.83, 6.14], "N43": [6.81, 9.15, 4.66], "N44": [0.33, 7.7, 1.61], "O45": [0.87, 5.58, 6.73], "O46": [2.13, 9.99, 6.81], "O47": [8.67, 4.71, 10.08], "O48": [5.34, 8.25, 1.4], "O49": [2.15, 9.01, 3.32], "O50": [10.62, 1.09, 1.84], "O51": [9.45, 7.24, 10.31], "O52": [1.65, 5.37, 0.57], "O53": [4.24, 11.06, 7.78], "O54": [6.55, 0.19, 8.98], "O55": [9.15, 7.69, 3.39], "O56": [7.66, 3.94, 2.01], "O57": [3.64, 3.22, 6.32], "O58": [5.13, 4.85, 2.14], "O59": [8.9, 5.35, 7.1], "O60": [8.79, 10.11, 2.89], "O61": [8.21, 1.54, 2.19], "O62": [2.38, 0.68, 3.57], "O63": [4.5, 1.57, 9.88], "O64": [5.68, 2.27, 1.63], "O65": [7.86, 5.13, 4.17], "O66": [1.39, 3.97, 2.74], "Si67": [9.17, 3.78, 7.54], "Si68": [5.76, 7.96, 5.31], "Si69": [3.78, 10.08, 6.59], "Si70": [7.27, 4.25, 9.29], "Si71": [7.35, 10.28, 10.2], "Si72": [10.47, 6.95, 2.75], "Si73": [2.31, 10.43, 2.49], "Si74": [4.16, 0.69, 3.67], "Si75": [7.44, 2.35, 6.53], "Si76": [3.55, 8.22, 9.74], "Si77": [7.74, 6.49, 7.34], "Si78": [1.84, 6.79, 1.35], "Si79": [8.65, 8.37, 9.45], "Si80": [8.77, 5.95, 0.44], "Si81": [2.97, 7.76, 3.92], "Si82": [6.52, 4.7, 1.21], "Si83": [4.6, 3.12, 10.29], "Si84": [6.26, 10.78, 5.0], "Si85": [4.7, 3.4, 5.12], "Si86": [1.82, 3.86, 1.15], "Si87": [3.39, 7.29, 6.86], "Si88": [8.44, 8.99, 4.02], "Si89": [8.8, 4.58, 2.96], "Si90": [10.44, 10.63, 9.03], "Si91": [3.3, 4.08, 7.65], "Si92": [0.54, 2.77, 9.19], "Si93": [6.69, 1.04, 2.08], "Si94": [9.17, 0.13, 5.87], "Si95": [4.92, 0.19, 9.16], "Si96": [4.42, 5.98, 3.3], "Si97": [4.96, 5.7, 8.7], "Si98": [6.57, 5.06, 5.15], "Si99": [0.39, 1.11, 0.57], "Si100": [9.43, 0.71, 2.86], "Si101": [6.05, 7.44, 0.16], "Si102": [0.29, 4.42, 3.88], "Si103": [0.62, 4.0, 6.96], "Si104": [0.92, 8.96, 0.34], "Si105": [0.73, 6.83, 5.68], "Si106": [1.29, 8.92, 7.8], "Si107": [9.85, 8.82, 6.84], "Si108": [4.48, 3.11, 2.29], "Si109": [10.15, 2.64, 4.91], "La110": [4.98, 9.83, 1.1]}}, "gap_in_hse06_ev": 4.63, "gap_in_r2scan_ev": 3.67, "levels": [{"charges": "0/−1", "above_valence_edge_in_hse06_ev": 1.02, "below_conduction_edge_in_hse06_ev": 3.6, "above_valence_edge_in_r2scan_ev": 0.52, "notes_on_hse06": ["Here the spin changes on the atoms beside the La, and hardly on the La itself."]}], "vertical_levels": [{"from_charge": "0", "to_charge": "−1", "above_valence_edge_in_hse06_ev": 2.08, "below_conduction_edge_in_hse06_ev": 2.55}, {"from_charge": "−1", "to_charge": "0", "above_valence_edge_in_hse06_ev": 0.19, "below_conduction_edge_in_hse06_ev": 4.44}], "states_in_hse06": [{"charge": "0", "unpaired_electrons": 1, "carriers": "on or beside the defect", "lowest_of_the_charges_tried_at_fermi_levels": "below 1.02 eV", "formation_energy_in_r2scan_ev": -0.35, "bonds_of_the_added_La": "O at 2.27, N at 2.43, N at 2.46, N at 2.53, N at 2.53, O at 2.81, N at 2.86 Å", "atoms_with_most_spin": [{"atom": "N1", "spin": 0.71, "from_the_added_atom_angstrom": 2.5, "bonds": "Si at 1.67, Si at 1.69, La at 2.53 Å"}, {"atom": "N43", "spin": 0.11, "from_the_added_atom_angstrom": 3.3, "bonds": "Si at 1.76, Si at 1.78, Si at 1.80 Å"}], "unpaired_electrons_tried_in_either_method": [1], "starts": {"HSE06": 3, "r²SCAN": 12}, "largest_force_ev_per_angstrom": 0.026, "relaxed_positions_of_atoms_that_moved_over_0.15_angstrom": {"N1": [6.11, 0.41, 3.39], "N5": [6.3, 3.51, 5.64], "N7": [6.82, 10.87, 1.01], "N11": [1.11, 10.55, 1.18], "N18": [7.17, 5.98, 0.61], "N19": [3.48, 11.5, 2.46], "N21": [6.22, 3.63, 10.51], "N26": [3.44, 3.15, 0.97], "N31": [7.12, 8.5, 10.3], "N35": [5.08, 5.12, 4.24], "N39": [3.95, 2.51, 3.9], "O47": [8.76, 4.53, 9.99], "O48": [5.35, 7.39, 1.65], "O49": [2.48, 9.13, 3.18], "O51": [9.51, 7.09, 10.24], "O54": [6.58, 0.02, 9.01], "O57": [3.63, 3.4, 6.21], "O58": [5.04, 5.01, 1.81], "O61": [8.27, 1.71, 2.56], "O62": [1.8, 0.49, 4.1], "O64": [5.69, 2.27, 1.88], "O65": [8.0, 5.24, 4.19], "Si73": [2.0, 10.62, 2.67], "Si74": [3.41, 0.92, 4.19], "Si80": [8.84, 5.78, 0.35], "Si82": [6.44, 4.55, 1.2], "Si85": [4.68, 3.63, 4.98], "Si93": [6.86, 1.15, 2.07], "Si95": [4.96, 0.05, 9.27], "Si96": [4.63, 6.22, 2.86], "Si98": [6.61, 5.15, 5.01], "Si101": [6.08, 7.19, 0.17], "Si108": [4.1, 2.22, 2.22], "La110": [4.97, 9.61, 1.95]}}, {"charge": "−1", "unpaired_electrons": 0, "lowest_of_the_charges_tried_at_fermi_levels": "above 1.02 eV", "formation_energy_in_r2scan_ev": 0.17, "correction_included_in_hse06_ev": -0.06, "bonds_of_the_added_La": "O at 2.31, N at 2.42, N at 2.45, N at 2.47, N at 2.67, N at 2.85, O at 2.87, N at 3.06 Å", "other_minima": [{"uncorrected_energy_over_this_in_hse06_ev": 0.16, "unpaired_electrons": 0}], "unpaired_electrons_tried_in_either_method": [0], "starts": {"HSE06": 2, "r²SCAN": 10}, "largest_force_ev_per_angstrom": 0.032, "relaxed_positions_of_atoms_that_moved_over_0.15_angstrom": {"N1": [6.04, 0.55, 3.44], "N5": [6.3, 3.5, 5.63], "N7": [6.86, 10.97, 1.02], "N11": [1.12, 10.55, 1.17], "N18": [7.16, 5.99, 0.62], "N19": [3.52, 11.5, 2.41], "N21": [6.22, 3.66, 10.46], "N25": [10.0, 0.98, 4.61], "N31": [7.11, 8.54, 10.35], "N35": [5.08, 5.11, 4.24], "N39": [3.92, 2.53, 3.88], "O47": [8.77, 4.55, 9.98], "O48": [5.34, 7.4, 1.67], "O49": [2.52, 9.13, 3.15], "O54": [6.57, 0.01, 9.01], "O57": [3.64, 3.4, 6.21], "O58": [5.05, 5.01, 1.81], "O61": [8.26, 1.74, 2.64], "O62": [1.86, 0.48, 4.06], "O64": [5.7, 2.37, 1.8], "O65": [7.99, 5.21, 4.17], "Si73": [2.05, 10.62, 2.64], "Si74": [3.5, 0.9, 4.15], "Si80": [8.82, 5.79, 0.36], "Si82": [6.44, 4.54, 1.18], "Si85": [4.67, 3.61, 4.96], "Si93": [6.83, 1.21, 2.16], "Si95": [4.95, 0.04, 9.29], "Si96": [4.63, 6.22, 2.86], "Si98": [6.61, 5.13, 5.01], "Si101": [6.07, 7.21, 0.19], "Si108": [4.13, 2.23, 2.21], "La110": [5.13, 9.66, 2.09]}}]}